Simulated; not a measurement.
{"formula": "ZrZn7", "space_group": "P4/mmm", "property": "plasma frequency and Fermi velocity", "method": {"name": "r²SCAN", "program": "The DFT code and BoltzTraP2 26.3.1", "known_error": "In our tests on 28 metals, its plasma frequencies missed the measured ones by 13% in the median and were mostly too high, most of all in the magnets Fe and FeSn, at 1.7 and 2.6 times the measured."}, "notes": ["BoltzTraP2 interpolated the bands from 168 irreducible k-points. The sums over the Fermi surface are at 300 K, without spin–orbit coupling. The plasma frequency is Drude's, unscreened. All electrons are taken to have one mean free path λ, which isn't calculated. Correlations that make electrons heavier are left out."], "values": {"plasma_frequency_eV": 5.51, "rms_fermi_velocity_1e5_m_per_s": 7.88, "resistivity_times_mean_free_path_1e-16_ohm_m2": 13.9, "lowest_plasma_frequency_eV": 4.57, "highest_plasma_frequency_eV": 5.92, "resistivity_times_mean_free_path_along_best_axis_1e-16_ohm_m2": 12.2, "resistivity_times_mean_free_path_along_worst_axis_1e-16_ohm_m2": 19.3}, "structure": {"cell": {"a": 4.2, "c": 6.89}, "sites": [["Zr", "1a", 0, 0, 0], ["Zn", "1b", 0, 0, 0.5], ["Zn", "1c", 0.5, 0.5, 0], ["Zn", "1d", 0.5, 0.5, 0.5], ["Zn", "4i", 0, 0.5, 0.2672]], "relaxed_in": "r²SCAN", "starting_structure": "a calculated one from the Alexandria database"}, "ground_state": {"method": "r²SCAN", "program": "dft", "energy_above_hull_meV_per_atom": 88, "magnetic_order": "none"}, "notes_on_the_results": {"notes": ["The plasma frequency is 5.92 eV in the ab plane and 4.57 along c, with a root mean square of 5.51. On their own k-mesh, these sums have 0.28 states per eV and atom at the Fermi level.", "The resistivity times λ is 12.2 × 10⁻¹⁶ Ω m² in the ab plane and 19.3 along c, with a harmonic mean of 13.9."]}, "run_times": {"this_property": ["r²SCAN single point with band energies, 2 runs (8 atoms, 384 k-points): 8 s (bands at 72 k-points) and 9 s (bands at 168 k-points) on 4 vCPUs (AMD EPYC).", "r²SCAN single point with band energies (8 atoms, 384 k-points, bands at 320 k-points): 13 s on 16 vCPUs (Intel Xeon).", "BoltzTraP2, band interpolation and Boltzmann transport, 2 runs (8 atoms): 13 s (5 bands, 168 irreducible k-points) and 14 s (4 bands, 72 irreducible k-points) on 4 vCPUs (AMD EPYC).", "Together these used 6.4 vCPU-minutes."]}}